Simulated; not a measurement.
{"formula": "Rb4CdBr6", "space_group": "R-3c", "property": "surface energy and band edges", "of": {"face": "(0 1 -1 2)", "terminations": ["half a plane of Rb, with Br at 0.92 Å beneath it as cut", "half a plane of Rb, with Br at 0.91 Å beneath it as cut"]}, "method": {"name": "r²SCAN+rVV10 on a slab, with HSE06 for the band edges that are marked so", "program": "dft", "known_error": "In our tests on ten faces, ionisation energies were on average 0.4 eV off in HSE06 and 0.8 in r²SCAN, and up to 1.1 and 1.7 too low (MgO), and seven faces' affinities 0.3 and 0.4 eV off on average, and up to 0.9 and 1.2; the surface energy is untested."}, "notes": ["The cut leaves half of one plane on each side, and a face that ends in a whole plane can have very different values.", "The cut breaks 15.1 Rb–Br (3.34 to 3.59 Å) bonds per nm², for the two new faces together.", "The slab's two sides differ, so its energy and stress are their means, and any pair of numbers is in the order of the terminations.", "The slab is bare and stoichiometric. A learned potential (PET-OMat) chose its cut and starting positions, from which r²SCAN+rVV10 relaxed it, with its middle held. A reconstruction may have been missed.", "The remaining notes are on the crystal's structure and ground state.", "The gap of a halide in r²SCAN+rVV10 is typically 25 to 35% too narrow, by our tests."], "structure": {"cell": {"a": 12.919, "c": 16.189}, "sites": [["Rb", "6a", 0, 0, 0.25], ["Rb", "18e", 0.3773, 0, 0.25], ["Cd", "6b", 0, 0, 0], ["Br", "36f", 0.0304, 0.1908, 0.4]], "relaxed_in": "r²SCAN+rVV10", "starting_structure": "a measured one from the Crystallography Open Database", "slab": {"atoms": 66, "thickness_A": 19.7, "surface_cell": {"a": 9.21, "b": 12.92, "gamma": 90.0}}}, "values": {"mean_surface_energy_J_per_m2": 0.3, "ionisation_energy_eV": [4.85, 5.2], "electron_affinity_eV": [1.0, 1.35], "ionisation_energy_hse06_eV": [5.28, 5.63], "electron_affinity_hse06_eV": [0.78, 1.13], "mean_tensile_surface_stress_averaged_over_directions_N_per_m": 0.1, "outer_atoms_move_out_from_slab_middle_A": [{"Rb": -0.09}, {"Rb": -0.32}]}, "ground_state": {"method": "r²SCAN+rVV10", "program": "dft", "energy_above_hull_meV_per_atom": 0, "magnetic_order": "none"}, "notes_on_the_results": {"notes": ["Another cut of this face gives 0.29 J/m², as the mean of its two sides.", "Another cut of this face gives 0.3 J/m²."]}, "run_times": {"this_property": ["The learned potential PET-OMat, first guess at the structure, which DFT may not use (22 atoms): 8 s on 4 vCPUs (AMD EPYC).", "The learned potential PET-OMat, screening and relaxations of candidate slabs, 4 runs: from 86 s (at most 128 atoms, 1 face) to 12 min (at most 128 atoms, 13 faces) on 16 vCPUs, summing to 18 min.", "r²SCAN+rVV10 relaxation in a fixed cell, 14 runs (cell with vacuum): from 32 s (44 atoms, 4 k-points, 5 steps) to 2.1 min (132 atoms, 2 k-points, 6 steps) on 16 vCPUs (AMD EPYC), summing to 14 min.", "r²SCAN+rVV10 single point, 26 runs: from 12 s (44 atoms, 2 k-points, cell with vacuum) to 2.3 min (132 atoms, 6 k-points, cell with vacuum) on 16 vCPUs (AMD EPYC), summing to 18 min.", "r²SCAN+rVV10 single point, 3 runs (22 atoms): from 18 s (3×3×3 k-mesh) to 33 s (24 k-points) on 4 vCPUs (AMD EPYC), summing to 78 s.", "r²SCAN+rVV10 single point with band energies, 7 runs (cell with vacuum): from 68 s (66 atoms, 6 k-points, bands at 14 k-points) to 4.5 min (132 atoms, 6 k-points, bands at 10 k-points) on 16 vCPUs (AMD EPYC), summing to 15 min.", "r²SCAN+rVV10 single point with band energies, 2 runs (22 atoms, bands at 1 k-point): 15 s (2×2×2 k-mesh) and 18 s (3×3×3 k-mesh) on 4 vCPUs (AMD EPYC).", "HSE06 single point (22 atoms, 2×2×2 k-mesh): 16 s on 16 vCPUs (AMD EPYC).", "HSE06 single point, 7 runs (cell with vacuum): from 42 s (44 atoms, 2 k-points) to 3.7 min (88 atoms, 2 k-points) on 16 vCPUs (AMD EPYC), summing to 11 min.", "Together these used 20 vCPU-hours.", "These runs were for 7 cuts of its faces together."]}}